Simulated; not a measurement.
{"formula": "Ra2ScNpO6", "space_group": "Fm-3m", "property": "magnetic ordering temperature, exchange couplings and magnons", "method": {"name": "r²SCAN+U (U = 1 eV on Np) fit to collinear orders' energies, with a classical Monte Carlo", "program": "The DFT code and UppASD 6.0.2", "known_error": "Our tests had too few crystals with such spins to give its error."}, "notes": ["The couplings are from the energies of collinear orders, with the relaxed crystal held. 10 runs were made, in cells of up to 40 atoms. The k-meshes have 16 to 36 points. The order's distortion, which is averaged out of the structure, is left out of these runs too. It lowers the calculated order, so the model can understate that order's stability and its ordering temperature.", "The Curie–Weiss temperature is much rougher than an ordering temperature, and can have the wrong sign where couplings compete.", "With the same couplings, quantum spins S would have mean-field and Curie–Weiss temperatures (S + 1)/S times as large as these classical ones.", "With a U the couplings and magnons may still be too strong. Classical spins order too low, which can hide that in the temperature.", "The remaining notes are on the crystal's structure and ground state.", "Nearly all the compounds of Ra from which the hull is built are copies of like elements' compounds, so a missing competing phase is likelier than usual.", "The ground state's moments on neptunium are the spins alone, without the orbital moments that spin–orbit coupling brings. The real moments on neptunium, and their order, may be quite different, or they may vanish.", "With spin–orbit coupling a gap in r²SCAN+U is usually too narrow, so it needn't be nearer the real one than the gap without.", "r²SCAN+U can choose the wrong magnetic order, or give one to a crystal that really has none."], "caution": "Some of these results are doubtful; see the notes after them.", "structure": {"cell": {"a": 8.576}, "sites": [["Ra", "8c", 0.25, 0.25, 0.25], ["Sc", "4a", 0, 0, 0], ["Np", "4b", 0.5, 0.5, 0.5], ["O", "24e", 0.249, 0, 0]], "relaxed_in": "r²SCAN+U (U = 1 eV on Np)", "starting_structure": "a guess, made by putting other elements into another crystal's structure, with its cell estimated from like compounds, by learned potentials and a fit to DFT's volumes"}, "values": {"neel_temperature_K": null}, "ground_state": {"method": "r²SCAN+U", "program": "dft", "energy_above_hull_meV_per_atom": 0, "magnetic_order": "antiferromagnetic"}, "notes_on_the_results": {"notes": ["The fit is too poor for any of the figures below to be given as a value. Such a misfit comes from couplings of more than two spins, from orbitals that are filled differently in different orders, or from longer couplings than could be fitted.", "They are fitted to E = −Σ J e·e over pairs of unit vectors, so a positive J favours parallel spins. There are 2 couplings, out to 8.6 Å, which take in those of longer bonds. The fit misses the energies by 0.13 meV per spin, where those energies span 1.5 meV per spin. The spins are Np 2.0 μB, by the orders' net moments. Spin–orbit coupling is left out, and the functional describes the f moments of Np badly, so what follows may be far from the truth.", "The chief couplings in meV, each with the first atom's number of such neighbours and how their spins lie: Np–Np +0.05 (12 at 6.06 Å, half opposed), −0.23 (6 at 8.58 Å, opposed).", "All of one atom's couplings add up to: Np +1.36 meV. In such a sum each counts as positive where it favours this order. In the model, parallel spins lie 1.0 meV per spin above this order, with the structure held.", "In the model this order is stable against every small turn, so no spiral, canting or other order lies lower.", "In a classical Monte Carlo (UppASD) it orders at 3.8 K, against 5.3 K in mean field. The order's stiffness depends on distant couplings, which stand in for all longer ones, so the Monte Carlo's figure is rough. The Curie–Weiss temperature is −2.8 K for these classical spins.", "Magnons, by UppASD's linear spin-wave theory without anisotropy: their band is 1.5 meV wide, and long waves travel at 0.94 km/s in the fastest direction and 0.78 in the slowest. But the long waves depend too much on distant couplings for that to be given as a value.", "The remaining notes are on the crystal's structure and ground state.", "An order of the f orbitals strains the crystal by up to 0.4%, which is averaged out in the structure that is given."]}, "run_times": {"this_property": ["r²SCAN+U single point, 6 runs (spin-polarised): from 54 s (20 atoms, 32 k-points) to 4.2 min (40 atoms, 16 k-points) on 4 vCPUs (Intel Xeon), summing to 12 min.", "r²SCAN+U single point, 4 runs (40 atoms, 16 k-points, spin-polarised): 33 to 98 s each on 16 vCPUs (Intel Xeon), summing to 3.9 min.", "UppASD, classical Heisenberg Monte Carlo temperature scan with the model's ground state and spin waves (2 spins and 18 couplings per cell, supercells of some thousands of spins): 16 s on 16 vCPUs (Intel Xeon).", "Together these used 1.9 vCPU-hours."]}}